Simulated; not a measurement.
{"formula": "BaCoP2O7", "space_group": "P-1", "property": "dielectric response", "method": {"name": "r²SCAN+U (U = 2.3 eV on Co) finite displacements for the vibrations and the Born charges, by forces and Berry phases, and HSE06 perturbation theory for the electronic permittivity, at 0 K, in its magnetic order", "program": "dft", "known_error": "In our tests of this method on magnetic insulators in which HSE06 gave a value, most of them with a U, the electronic permittivity was typically 5% from the measured one (12 crystals, whose mean errors reached 10%), and the static one typically 7% (15, many measured at room temperature, whose mean errors reached 21%)."}, "notes": ["Perturbation theory here doesn't take r²SCAN with spin, so the electronic permittivity is HSE06's, on the same structure.", "The indices and the reflectance, at normal incidence, hold well below the gap and above the vibrations, and the polarisability is by Clausius and Mossotti's relation. A single permittivity is a mean over directions, and the single index and the reflectance follow from the mean electronic permittivity. The principal indices are listed lowest first, and the birefringence is their spread.", "Tensors have x along a and y in the plane of a and b, and a Born tensor is that of the atom at its site's listed position, with a row for each direction of the field. An element's sites are numbered in the structure's order.", "The listed frequencies are harmonic, at Γ and transverse, with each degenerate set given once. Stability away from Γ wasn't calculated.", "The remaining notes are on the crystal's structure and ground state.", "In our tests on oxides, the gap in r²SCAN with a U missed measured ones by 0.5 eV on average, and was about as often too wide as too narrow.", "r²SCAN+U can choose the wrong magnetic order, or give one to a crystal that really has none."], "values": {"static_permittivity": 8.42, "electronic_permittivity": 2.82, "ionic_permittivity": 5.6, "refractive_index": 1.68, "principal_refractive_indices": [1.654, 1.683, 1.7], "birefringence": 0.046, "reflectance_below_the_gap": 0.064, "electronic_polarisability_Å3_per_formula_unit": 13.0, "static_permittivity_tensor": [[9.1, -1.26, 0.07], [-1.26, 8.52, -0.75], [0.07, -0.75, 7.63]], "electronic_permittivity_tensor": [[2.88, 0.01, 0.02], [0.01, 2.74, -0.02], [0.02, -0.02, 2.84]], "born_charges_e": [{"site": "Ba", "mean": 2.8, "tensor": [[2.61, 0.01, 0.01], [0.03, 2.7, 0.18], [0, 0.02, 3.08]]}, {"site": "Co", "mean": 2.25, "tensor": [[2.66, 0.11, 0.11], [0.22, 2.01, -0.24], [-0.01, -0.07, 2.1]]}, {"site": "P1", "mean": 3.51, "tensor": [[3.64, -0.05, 0.01], [-0.26, 3.4, 0.33], [0.18, 0.06, 3.5]]}, {"site": "P2", "mean": 3.47, "tensor": [[3.78, -0.04, -0.04], [-0.13, 3.09, -0.46], [-0.01, -0.11, 3.53]]}, {"site": "O1", "mean": -1.77, "tensor": [[-2.27, 0.49, -0.17], [0.44, -1.6, 0.12], [-0.09, -0.02, -1.43]]}, {"site": "O2", "mean": -1.79, "tensor": [[-1.94, 0.54, 0.15], [0.54, -2.11, -0.07], [0.05, 0.03, -1.32]]}, {"site": "O3", "mean": -1.65, "tensor": [[-1.25, -0.04, -0.18], [-0.05, -1.75, -0.67], [-0.22, -0.64, -1.94]]}, {"site": "O4", "mean": -1.72, "tensor": [[-1.04, 0.01, 0.09], [0.03, -1.23, 0.15], [0.05, 0.04, -2.88]]}, {"site": "O5", "mean": -1.73, "tensor": [[-1.61, -0.03, -0.03], [-0.03, -1.9, 0.54], [-0.02, 0.67, -1.68]]}, {"site": "O6", "mean": -1.71, "tensor": [[-2.35, -0.51, -0.14], [-0.39, -1.22, -0.1], [-0.05, -0.09, -1.54]]}, {"site": "O7", "mean": -1.68, "tensor": [[-2.23, -0.47, 0.19], [-0.4, -1.38, 0.21], [0.12, 0.11, -1.44]]}], "infrared_active_frequencies_cm-1": [70, 98, 129, 136, 147, 149, 172, 204, 215, 243, 280, 296, 343, 353, 372, 460, 485, 499, 538, 555, 575, 616, 753, 908, 960, 997, 1035, 1057, 1137, 1205], "permittivity_that_each_adds": [1.08, 0.66, 0.32, 0.09, 0.68, 0.63, 0.14, 0.16, 0.35, 0.11, 0.08, 0.29, 0.01, 0.01, 0.02, 0.02, 0.05, 0.02, 0.03, 0.2, 0.09, 0.0, 0.03, 0.1, 0.09, 0.04, 0.01, 0.13, 0.07, 0.07], "other_optical_frequencies_cm-1": [61, 76, 101, 108, 118, 134, 140, 154, 163, 178, 202, 205, 232, 281, 303, 333, 349, 378, 461, 486, 496, 530, 565, 585, 617, 769, 909, 974, 1012, 1042, 1063, 1135, 1217], "highest_polar_longitudinal_frequency_cm-1": 1260}, "structure": {"cell": {"a": 5.337, "b": 7.33, "c": 7.596, "alpha": 102.75, "beta": 91.89, "gamma": 94.03}, "sites": [["Ba", "2i", 0.2037, 0.2761, 0.4316], ["Co", "2i", 0.1975, 0.1157, 0.8958], ["P", "2i", 0.2912, 0.6884, 0.9008], ["P", "2i", 0.2995, 0.7682, 0.2869], ["O", "2i", 0.0722, 0.8867, 0.2999], ["O", "2i", 0.1048, 0.8438, 0.9105], ["O", "2i", 0.2123, 0.52, 0.7554], ["O", "2i", 0.2726, 0.6262, 0.0912], ["O", "2i", 0.2957, 0.6511, 0.4272], ["O", "2i", 0.4394, 0.2278, 0.1059], ["O", "2i", 0.4533, 0.1113, 0.7032]], "relaxed_in": "r²SCAN+U (U = 2.3 eV on Co)", "starting_structure": "a measured one from the Crystallography Open Database"}, "ground_state": {"method": "r²SCAN+U", "program": "dft", "energy_above_hull_meV_per_atom": 0, "magnetic_order": "antiferromagnetic"}, "notes_on_the_results": {"notes": ["Of the 5.60 that the ions add to the mean permittivity, 1.08 comes from the vibration at 70 cm⁻¹ (kinetic energy 46% Ba, 29% O and 16% Co), 0.68 from that at 147 cm⁻¹ (57% O, 19% Co and 15% P) and 0.66 from that at 98 cm⁻¹ (53% Ba, 24% O and 13% Co). The polar vibrations' mean frequency, weighted by what each adds and taken over inverse squares, is 119 cm⁻¹.", "The lowest optical vibration's kinetic energy is 54% Ba, 20% O and 17% Co, and the highest one's 57% O and 43% P.", "The structure's symmetry forbids piezoelectricity.", "For comparison, the crystal was relaxed again and calculated wholly in PBEsol, with a U of 3.32 eV on Co. Its volume there is 0.8% smaller. That gives a mean electronic permittivity of 3.16 and a static one of 9.19, with the lowest vibration at 61 cm⁻¹. That relaxation, and any run in PBEsol with phonons or Berry phases, count in this record's times, but not in its values."]}, "run_times": {"this_property": ["r²SCAN+U finite-difference Γ-point phonons with their ground state (44 atoms, 18 k-points, spin-polarised): 4.7 h on 16 vCPUs (AMD EPYC).", "r²SCAN+U single point with Berry-phase polarisation, 67 runs (44 atoms, 3×3×3 k-mesh, spin-polarised): 3.5 to 8.3 min each on 16 vCPUs, summing to 6.1 h.", "HSE06 single point (44 atoms, 8 k-points, spin-polarised): 28 min on 16 vCPUs (AMD EPYC).", "HSE06 DFPT permittivity and Born charges with their ground state (44 atoms, 8 k-points, spin-polarised): 61 min on 32 vCPUs (AMD EPYC).", "PBEsol+U single point, 3 runs (44 atoms, spin-polarised): from 15 s (18 k-points) to 53 s (80 k-points) on 16 vCPUs (AMD EPYC), summing to 90 s.", "PBEsol+U search for the lowest filling of the orbitals (44 atoms, 8 k-points, spin-polarised, light settings): 3.3 min on 4 vCPUs (AMD EPYC).", "PBEsol+U relaxation (44 atoms, 18 k-points, spin-polarised, 7 steps): 30 s on 16 vCPUs (AMD EPYC).", "PBEsol+U single point with band energies, 2 runs (44 atoms, 80 k-points, spin-polarised): 79 s (bands at 48 k-points) and 96 s (bands at 78 k-points) on 16 vCPUs (AMD EPYC).", "PBEsol+U DFPT Γ-point phonons, permittivity and Born charges with their ground state (44 atoms, 18 k-points, 32-point k-mesh for the field's response in a reduced basis, spin-polarised): 3.8 h on 16 vCPUs (AMD EPYC).", "Together these used 276 vCPU-hours."]}}